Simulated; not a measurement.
{"material": "amorphous SiO₂/largely crystalline HfO₂ with an oxide layer of 75% Ge and 25% Pm", "family": "dipole layers between amorphous silica and largely crystalline hafnia", "design": {"dopant": "Ge", "codopant": "Pm", "share": 25}, "added_cations_1e14_per_cm2": {"Ge": 5.44, "Pm": 1.81}, "method": "Learned potentials made this structure. NEP89 quenched the two films, and PET-MAD relaxed them, and then, with every mass set to 25 u, melted the middle of the stack at 5000 K, held it at 3200 K for 4.5 ps, cooled it to 1400 K in 9 ps and then to 100 K, and relaxed it. r²SCAN in our DFT code at 500 eV (PAW, Γ point, dipole correction) then relaxed it for up to 12 steps, towards 0.12 eV/Å. Atoms tagged 0 stayed where the potentials put them, and those tagged 2 moved as one body. The undoped stacks' and crystalline oxides' values were calculated beforehand in our DFT code, with the same PAW files. A threshold shift is the vacuum step of a blank, which is the same stack with a layer of HfO₂, less this stack's. The learned potential is poor for open 4f shells, so it melted La in place of Pm, and only the DFT relaxation tells the two apart. There Pm is trivalent, with its 4f electrons held in the core, so their levels are left out of the gap.", "check_against_measurements": "This method missed its check: for six elements, differences between mean shifts were 0.32 V off, where 0.25 was allowed and predicting no change gives 0.44. That supports a large change's direction, and not its size. The other quantities are unchecked. No measured shift was compared for Ge. No measured shift was compared for Pm.", "limits": "There is no silicon channel, gate metal or fixed charge, and the layer was put at the interface by hand. The potentials have no explicit long-range electrostatics. PET-MAD's energies favour large dipoles more than r²SCAN's do, so it probably exaggerates differences between layers. The slab's free faces can set its gap. The melt's height is fixed by an assumed volume for each oxide, which the added thickness mostly repeats.", "note": "This is one small glass. Its step scatters from glass to glass by 0.6 to 1.2 V, depending on the layer, so only the mean of many is a prediction. A state's shares are as our DFT code divides it among the atoms, and another division would give other shares.", "caution": "Some of these results are doubtful; see the notes after them.", "zero_of_the_shifts": "The blank only adds HfO₂ to HfO₂, which should shift nothing, yet its vacuum step lies 0.26 ± 0.05 V from that of the stack with no layer, for an unknown cause. So the zero of these shifts is unsure by about that much, and those from the blank were mostly more negative than the measured ones. This layer's mean shift is negative from the blank and positive from the stack with no layer, so the calculation doesn't show which way it moves a threshold.", "threshold_shift_of_all_cells_V": {"mean": -0.128, "standard_error": 0.075, "cells": 126, "mean_from_the_stack_with_no_layer": 0.147}, "r2SCAN": {"vacuum_step_hafnia_less_silica_eV": -0.831, "slab_gap_eV": 3.732, "highest_filled_state_shares": {"O": 0.94, "Si": 0.0, "Hf": 0.05, "Ge": 0.0, "Pm": 0.0}, "lowest_empty_state_shares": {"O": 0.61, "Si": 0.08, "Hf": 0.01, "Ge": 0.29, "Pm": 0.0}, "threshold_shift_V": -0.946, "largest_force_left_eV_per_angstrom": 0.068, "dopants": {"Ge": {"effective_coordination_number": 3.75, "oxygen_bond_angstrom": 1.744, "share_of_its_oxygens_on_Si": 0.43, "share_of_its_oxygens_on_Hf": 0.52}, "Pm": {"effective_coordination_number": 4.83, "oxygen_bond_angstrom": 2.357, "share_of_its_oxygens_on_Si": 0.2, "share_of_its_oxygens_on_Hf": 0.9}}, "Si_O_Si_bridges": 38, "oxygens_on_one_Si": 20, "O_O_bonds": 0}, "structure_from_the_learned_potentials": {"cell_angstrom": [10.5, 10.5, 30.0], "elements": "O O Si O Si Si Si O O O O Si O O O O O O O Si O Si O Si O Si Si O O Si O Si O O O O O Si O O Si O Si Si O O Si O O O O Si Si O O O Si O Si O O O O O O O O Si O Si Si O O O O O Hf O O Hf Hf Hf O O Hf O O O O O Hf O O Hf Hf Hf Hf O O O O O Hf O Hf O O O Hf O O O O O O O Hf Hf Hf Hf Hf O Hf Hf O O O O O O Hf O O Hf O O O Hf O O Hf O O O O O Ge O O O O Ge Ge O Ge Ge O Pm O O O O O Pm Ge O O", "tags": "10101110010010010110101010010010010000111011101000000100111001110110001011212111111121122221121212111121122121122222111111212111111121111221111111111111111111111111111", "positions_angstrom": [[4.055, 4.26, 14.432], [4.858, 1.587, 7.85], [5.25, 7.102, 9.693], [4.294, 5.002, 6.928], [9.311, 1.251, 11.365], [3.547, 3.521, 13.047], [1.789, 8.957, 16.601], [9.667, 4.363, 6.332], [8.791, 8.791, 8.476], [8.409, 0.837, 12.68], [9.619, 6.216, 7.996], [8.195, 3.984, 6.953], [5.121, 6.408, 11.154], [8.882, 0.385, 5.381], [7.023, 5.058, 6.597], [9.031, 0.34, 10.045], [2.601, 3.229, 6.116], [2.825, 4.709, 12.164], [6.449, 2.957, 10.303], [2.325, 1.642, 6.217], [0.31, 8.464, 16.276], [7.65, 1.052, 6.227], [3.878, 9.038, 11.687], [9.894, 7.629, 8.732], [5.858, 0.495, 11.394], [5.708, 5.776, 7.185], [1.197, 8.036, 6.456], [6.279, 8.578, 12.531], [0.794, 8.129, 8.054], [0.125, 5.529, 6.902], [5.811, 8.625, 9.963], [8.999, 10.402, 8.482], [2.305, 1.253, 7.82], [2.232, 6.926, 10.781], [0.942, 1.291, 5.475], [7.701, 0.554, 7.779], [5.988, 5.991, 8.772], [3.509, 1.893, 8.727], [1.858, 6.948, 13.342], [4.906, 2.93, 12.34], [1.78, 5.957, 12.044], [0.524, 9.231, 5.604], [5.514, 9.422, 11.374], [5.573, 10.254, 15.631], [9.046, 5.183, 14.409], [8.339, 3.732, 8.55], [8.32, 6.507, 13.953], [3.242, 3.494, 8.737], [4.696, 9.592, 7.293], [5.389, 7.23, 6.523], [7.774, 2.646, 6.174], [4.857, 0.524, 6.592], [4.173, 8.086, 7.201], [0.299, 5.369, 11.72], [3.883, 7.493, 8.695], [3.593, 0.827, 5.608], [7.932, 3.67, 10.118], [4.275, 7.027, 13.81], [9.428, 6.143, 11.285], [1.544, 5.079, 7.562], [6.196, 0.616, 5.694], [8.948, 2.772, 10.963], [1.911, 9.911, 9.781], [9.928, 7.318, 10.29], [0.556, 6.672, 5.836], [0.4, 1.234, 11.63], [1.319, 4.694, 14.582], [10.387, 0.167, 5.961], [2.803, 8.039, 6.34], [2.924, 4.26, 7.332], [5.322, 2.027, 11.055], [10.269, 0.291, 7.572], [4.992, 2.706, 21.457], [8.413, 0.929, 21.772], [6.099, 4.453, 22.795], [6.757, 5.957, 13.671], [1.824, 6.199, 23.772], [4.677, 2.768, 17.265], [2.32, 5.518, 16.989], [5.666, 10.121, 19.032], [3.054, 8.793, 13.813], [8.704, 0.748, 19.642], [2.625, 2.225, 13.246], [8.476, 7.922, 21.791], [9.509, 0.951, 23.55], [9.663, 2.664, 19.505], [0.135, 0.472, 20.476], [6.097, 0.952, 22.802], [8.295, 2.7, 23.896], [3.154, 7.951, 23.733], [6.987, 6.205, 22.177], [7.37, 9.593, 20.173], [9.268, 9.665, 18.436], [1.824, 9.696, 23.775], [4.087, 7.921, 21.966], [6.987, 2.702, 22.177], [5.511, 2.942, 19.112], [8.293, 6.195, 23.892], [7.43, 6.153, 20.205], [5.068, 6.282, 21.323], [1.612, 3.947, 19.227], [9.716, 5.921, 19.129], [9.511, 4.451, 23.537], [1.934, 2.749, 16.637], [10.152, 3.731, 15.06], [3.15, 0.949, 23.723], [0.072, 2.693, 22.834], [5.31, 8.154, 18.474], [6.987, 9.703, 22.18], [8.543, 4.386, 21.742], [2.711, 6.147, 21.962], [8.292, 9.697, 23.903], [0.072, 6.198, 22.836], [0.071, 9.697, 22.845], [6.096, 7.953, 22.804], [0.784, 4.446, 24.61], [4.139, 4.563, 21.886], [4.117, 0.953, 21.93], [8.945, 8.941, 16.471], [8.478, 4.462, 19.493], [3.106, 1.336, 17.371], [4.789, 0.07, 17.035], [9.509, 7.951, 23.546], [8.899, 7.65, 19.679], [3.152, 4.453, 23.722], [3.151, 8.139, 20.245], [1.983, 1.039, 19.0], [2.538, 9.929, 21.851], [10.16, 4.136, 17.005], [6.991, 4.091, 18.088], [2.798, 5.84, 15.003], [5.068, 9.732, 21.22], [0.784, 0.951, 24.619], [1.022, 2.284, 20.253], [7.912, 7.508, 17.728], [2.728, 7.941, 15.662], [8.182, 2.847, 14.929], [1.823, 2.698, 23.77], [0.783, 7.945, 24.617], [0.218, 8.139, 20.277], [1.538, 9.447, 19.968], [4.431, 1.126, 19.524], [4.314, 4.407, 19.741], [2.456, 2.56, 21.779], [6.98, 0.964, 18.455], [2.156, 8.736, 18.141], [8.161, 1.182, 14.409], [1.66, 10.07, 13.366], [6.542, 9.014, 16.127], [8.243, 5.175, 10.708], [6.431, 0.976, 14.986], [1.194, 1.229, 13.182], [1.325, 4.129, 17.527], [8.398, 7.654, 15.019], [2.564, 8.585, 10.443], [5.644, 6.939, 12.777], [7.226, 2.748, 20.232], [3.573, 6.458, 18.819], [2.178, 10.472, 16.195], [8.948, 0.084, 15.453], [8.828, 6.993, 12.502], [3.951, 1.633, 10.254], [5.356, 6.163, 16.581], [6.197, 3.917, 15.848], [6.267, 7.522, 17.134], [4.526, 9.851, 14.483], [0.044, 1.931, 14.255]]}, "structure_after_r2SCAN": {"cell_angstrom": [10.5, 10.5, 30.0], "elements": "O O Si O Si Si Si O O O O Si O O O O O O O Si O Si O Si O Si Si O O Si O Si O O O O O Si O O Si O Si Si O O Si O O O O Si Si O O O Si O Si O O O O O O O O Si O Si Si O O O O O Hf O O Hf Hf Hf O O Hf O O O O O Hf O O Hf Hf Hf Hf O O O O O Hf O Hf O O O Hf O O O O O O O Hf Hf Hf Hf Hf O Hf Hf O O O O O O Hf O O Hf O O O Hf O O Hf O O O O O Ge O O O O Ge Ge O Ge Ge O Pm O O O O O Pm Ge O O", "tags": "10101110010010010110101010010010010000111011101000000100111001110110001011212111111121122221121212111121122121122222111111212111111121111221111111111111111111111111111", "positions_angstrom": [[4.085, 4.059, 14.427], [4.858, 1.587, 7.85], [5.25, 7.071, 9.699], [4.294, 5.002, 6.928], [9.318, 1.226, 11.361], [3.565, 3.357, 13.03], [1.744, 8.678, 16.527], [9.667, 4.363, 6.332], [8.791, 8.791, 8.476], [8.375, 0.843, 12.652], [9.619, 6.216, 7.996], [8.195, 3.984, 6.953], [5.1, 6.336, 11.125], [8.882, 0.385, 5.381], [7.023, 5.058, 6.597], [9.022, 0.327, 10.038], [2.601, 3.229, 6.116], [2.842, 4.549, 12.149], [6.496, 2.877, 10.306], [2.325, 1.642, 6.217], [0.291, 8.212, 16.057], [7.65, 1.052, 6.227], [3.892, 8.905, 11.654], [9.894, 7.629, 8.732], [5.852, 0.399, 11.38], [5.708, 5.776, 7.185], [1.197, 8.036, 6.456], [6.295, 8.463, 12.525], [0.794, 8.129, 8.054], [0.125, 5.529, 6.902], [5.848, 8.568, 9.959], [8.999, 10.402, 8.482], [2.305, 1.253, 7.82], [2.276, 6.799, 10.725], [0.942, 1.291, 5.475], [7.701, 0.554, 7.779], [5.988, 5.991, 8.772], [3.509, 1.893, 8.727], [1.893, 6.772, 13.296], [4.943, 2.813, 12.336], [1.821, 5.816, 11.982], [0.524, 9.231, 5.604], [5.521, 9.326, 11.386], [5.561, 10.033, 15.537], [9.101, 4.848, 14.088], [8.339, 3.732, 8.55], [8.336, 6.217, 13.882], [3.242, 3.494, 8.737], [4.696, 9.592, 7.293], [5.389, 7.23, 6.523], [7.774, 2.646, 6.174], [4.857, 0.524, 6.592], [4.173, 8.086, 7.201], [0.334, 5.276, 11.617], [3.883, 7.493, 8.695], [3.593, 0.827, 5.608], [7.959, 3.639, 10.125], [4.315, 6.87, 13.797], [9.466, 6.097, 11.274], [1.544, 5.079, 7.562], [6.196, 0.616, 5.694], [9.01, 2.754, 10.94], [1.945, 9.822, 9.771], [9.93, 7.301, 10.288], [0.556, 6.672, 5.836], [0.402, 1.154, 11.626], [1.352, 4.508, 14.588], [10.387, 0.167, 5.961], [2.803, 8.039, 6.34], [2.924, 4.26, 7.332], [5.358, 1.941, 11.038], [10.269, 0.291, 7.572], [4.95, 2.417, 21.331], [8.362, 0.634, 21.665], [6.054, 4.157, 22.687], [6.785, 5.732, 13.499], [1.78, 5.903, 23.664], [4.679, 2.49, 17.156], [2.404, 5.283, 16.995], [5.659, 9.828, 18.92], [3.027, 8.607, 13.771], [8.703, 0.438, 19.537], [2.653, 2.05, 13.203], [8.416, 7.614, 21.696], [9.465, 0.655, 23.442], [9.625, 2.35, 19.388], [0.099, 0.177, 20.42], [6.053, 0.656, 22.694], [8.251, 2.404, 23.788], [3.109, 7.655, 23.625], [6.942, 5.909, 22.069], [7.363, 9.28, 20.064], [9.327, 9.393, 18.307], [1.78, 9.4, 23.667], [4.039, 7.627, 21.861], [6.943, 2.406, 22.069], [5.478, 2.683, 19.013], [8.249, 5.899, 23.784], [7.388, 5.838, 20.101], [5.025, 5.995, 21.193], [1.571, 3.647, 19.197], [9.69, 5.624, 19.069], [9.466, 4.155, 23.429], [1.943, 2.503, 16.637], [10.174, 3.53, 15.02], [3.105, 0.653, 23.615], [0.028, 2.397, 22.726], [5.275, 7.884, 18.28], [6.943, 9.407, 22.072], [8.514, 4.074, 21.631], [2.673, 5.863, 21.86], [8.248, 9.401, 23.795], [0.027, 5.902, 22.728], [0.027, 9.401, 22.737], [6.052, 7.657, 22.696], [0.74, 4.15, 24.502], [4.093, 4.276, 21.773], [4.076, 0.664, 21.831], [8.946, 8.676, 16.381], [8.458, 4.152, 19.389], [3.091, 1.059, 17.34], [4.779, -0.204, 16.945], [9.465, 7.655, 23.438], [8.866, 7.338, 19.609], [3.107, 4.157, 23.614], [3.146, 7.847, 20.115], [1.956, 0.721, 18.954], [2.512, 9.607, 21.756], [10.2, 3.987, 16.947], [6.963, 3.809, 17.978], [2.84, 5.639, 14.989], [5.039, 9.455, 21.089], [0.739, 0.655, 24.511], [0.976, 1.986, 20.183], [7.867, 7.328, 17.692], [2.749, 7.714, 15.615], [8.183, 2.632, 15.064], [1.778, 2.402, 23.662], [0.738, 7.649, 24.509], [0.162, 7.86, 20.254], [1.494, 9.134, 19.882], [4.415, 0.857, 19.362], [4.284, 4.161, 19.606], [2.432, 2.262, 21.687], [6.992, 0.634, 18.334], [2.016, 8.366, 18.061], [8.134, 1.016, 14.404], [1.652, 9.892, 13.299], [6.529, 8.761, 15.954], [8.253, 5.151, 10.706], [6.404, 0.795, 14.939], [1.216, 1.058, 13.16], [1.358, 3.91, 17.5], [8.325, 7.159, 15.143], [2.59, 8.467, 10.385], [5.665, 6.812, 12.748], [7.184, 2.457, 20.121], [3.684, 6.221, 18.718], [2.156, 10.2, 16.172], [8.898, -0.233, 15.281], [8.914, 6.92, 12.541], [3.969, 1.602, 10.238], [5.378, 5.86, 16.476], [6.138, 3.614, 15.836], [6.282, 7.259, 16.956], [4.5, 9.693, 14.387], [0.083, 1.723, 14.278]]}, "notes_on_the_results": {"known_limit": "Where our DFT code holds a lanthanide's 4f shell in the core, it uses pslibrary's PAW files with an added f projector. That projector was set by agreement with VASP, so a repeat in VASP isn't wholly independent. "}, "run_times": ["melt and quench of 2 cells with the learned potential PET-MAD, 64 runs (167 atoms): 2,065 to 4,726 s each on 4 vCPUs (AMD EPYC, Intel Xeon).", "r²SCAN relaxation in our DFT code, 127 runs (167 atoms): 105 to 1,175 s each on 16 vCPUs (AMD EPYC, Intel Xeon).", "HSE06 single point in our DFT code, 4 runs (167 atoms): 451 to 855 s each on 16 vCPUs (AMD EPYC)."]}